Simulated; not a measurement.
{"reaction": "Ru(EtCp)Me(CO)2 → Ru(EtCp)(CO)2 + Me", "what": "Loss of Me from dicarbonyl(ethylcyclopentadienyl)(methyl)ruthenium as a radical, in the gas", "ligands": {"EtCp": "ethylcyclopentadienyl", "Me": "methyl", "CO": "carbonyl"}, "about": "Each species is calculated as one uncharged molecule in vacuum, in its lowest form found, whatever its form in a real solid, liquid or vapour. Molecules are chosen to fill series, and some have never been made.", "method": {"program": "Our DFT code, in Gaussian basis sets, with all electrons and scalar relativity (X2C).", "structures": "Shapes, conformers and spins were searched with the learned potential OrbMol-v2. The lowest few of each spin were then relaxed in PBE0-D3(BJ), which also gave the harmonic vibrations. That used x2c-TZVPPall on C and H, and the energies' basis on other atoms.", "energies": "Single points on those structures, each with a search for lower electronic states, in x2c-TZVPPall (quadruple zeta from K on) with added diffuse functions, and with no counterpoise correction. Open shells are unrestricted, and so is a singlet where that lowers it. Each species has the spin that is lowest in ωB97M-V, which is the main method. ωB97M(2) is a double hybrid. Its second-order term can fail badly for a partly filled d shell, above all in the first row.", "CCSD(T)": "On restricted Hartree–Fock orbitals, in x2c-TZVPPall, plus MP2's change on going to x2c-QZVPPall with added diffuse functions. Hf to Hg instead have cc-pwCVTZ-PP and cc-pwCVQZ-PP, with core potentials. The valence is correlated, with any shells just under it, and the rest is frozen. It isn't extrapolated to a complete basis.", "ωB97M-V in PySCF": "A repeat in a second code, PySCF, on the same structures, in def2-TZVPPD, which has core potentials beyond Kr and otherwise no relativity.", "thermal_terms": "An ideal gas at 1 bar, of rigid rotors with PBE0-D3(BJ)'s unscaled harmonic vibrations. The entropy of modes under about 100 cm⁻¹ is damped by Grimme's formula. Only one conformer counts, so entropies and free energies of floppy molecules are rough. All the methods share these terms, and the spin–orbit shift.", "charges_and_bond_orders": "Intrinsic charges and spin populations come from our DFT code's own form of intrinsic atomic orbitals, and bond orders are Wiberg–Mayer indices in similar orbitals.", "spin_orbit_coupling": "Its shift is that of self-consistent two-component PBE0, in a triple-zeta basis with spin–orbit core potentials on heavy atoms. A light degenerate radical has its first-order lowering instead, and a free F, Cl or Br atom has its hydride's shift plus that lowering (an atom's from our DFT code's built-in PBE atom)."}, "check_against_measurements": "This reaction counts as unchecked, as the check had too few cases like it. On 30 measured transition metals' bond enthalpies (nearly all to F, Cl or methyl, and none of them to Zr or Hf), ωB97M-V is off by a mean of 18 kJ/mol (4.8%), and passes the marks that were set beforehand.", "check_of_the_search": "Of 139 random reactions that were searched again, with 2.5 times the effort and other random starts, 0 of 263 species and 2 of 32 saddles came out over 4 kJ/mol lower. The largest fall in a barrier was 41 kJ/mol (13%). The reaction enthalpies moved by a mean of 0.1 kJ/mol (0.04%). That leaves out 1 whose repeat hadn't ended.", "products_less_reactants": {"enthalpy_at_298_K_kJ_per_mol": {"ωB97M-V": 233.2, "PBE0-D3(BJ)": 226.1, "r²SCAN-D4": 215.9, "ωB97M(2)": 246.9, "CCSD(T)": 240.5, "ωB97M-V in PySCF": 236.1}, "agreement": "The 6 values agree on its sign. They span 31 kJ/mol, or 13% of ωB97M-V's.", "its_parts_kJ_per_mol": {"ωB97M-V electronic energy": 249.0, "spin–orbit shift": -0.2, "PBE0-D3(BJ) zero-point energy": -21.2, "heating to 298 K": 5.6}, "PBE0-D3(BJ)_entropy_at_298_K_J_per_mol_K": 169, "ωB97M-V_Gibbs_energy_at_1_bar_kJ_per_mol": {"298 K": 183, "500 K": 149, "700 K": 115}, "D3(BJ)_dispersion's_part_of_PBE0's_value_kJ_per_mol": 13.2}, "the_broken_bond_in_PBE0-D3(BJ)": {"ligand": "Me", "distances_Å": {"Ru–C": 2.134}, "bond_order": 0.7, "relaxed_force_constant_N_per_m": 194, "ligand's_intrinsic_charge_e": -0.24, "ligand's_Bader_charge_e": -0.23, "electronic_energy_to_part_the_unrelaxed_fragments_kJ_per_mol": 282, "their_relaxation_afterwards_kJ_per_mol": {"the rest": -6, "the ligand": -34}}, "ceilings_on_the_rate": {"method": "A rough ceiling, as no path was searched: the equilibrium constant, times the rate at which the two products would rejoin if every collision of hard spheres 5 Å across did so, and at most kT/h. A barrier to rejoining, a change of spin or the need to line up makes the real rate lower, perhaps by powers of ten. It's the forward rate alone, in the high-pressure limit, so a small molecule at a reactor's pressure can be far slower, and a surface far faster. The rates aren't checked against measurements, and an error of 10 kJ/mol changes one 8-fold at 300 °C. The methods share their entropies, whose error can be tenfold too, and isn't in the spread.", "200 °C": {"log10_of_the_rate_per_s": {"ωB97M-V": -6.9, "PBE0-D3(BJ)": -6.1, "r²SCAN-D4": -5.0, "ωB97M(2)": -8.4, "CCSD(T)": -7.7}, "spread_across_methods_in_powers_of_ten": 3.4, "in_ωB97M-V": {"set_by": "the products' parting", "ΔH_kJ_per_mol": 234, "log10_of_the_prefactor_of_exp(−ΔH/RT)_per_s": 18.9}}, "300 °C": {"log10_of_the_rate_per_s": {"ωB97M-V": -2.5, "PBE0-D3(BJ)": -1.8, "r²SCAN-D4": -0.9, "ωB97M(2)": -3.7, "CCSD(T)": -3.1}, "spread_across_methods_in_powers_of_ten": 2.8, "in_ωB97M-V": {"set_by": "the products' parting", "ΔH_kJ_per_mol": 233, "log10_of_the_prefactor_of_exp(−ΔH/RT)_per_s": 18.8}}, "400 °C": {"log10_of_the_rate_per_s": {"ωB97M-V": 0.7, "PBE0-D3(BJ)": 1.2, "r²SCAN-D4": 2.0, "ωB97M(2)": -0.4, "CCSD(T)": 0.1}, "spread_across_methods_in_powers_of_ten": 2.4, "in_ωB97M-V": {"set_by": "the products' parting", "ΔH_kJ_per_mol": 233, "log10_of_the_prefactor_of_exp(−ΔH/RT)_per_s": 18.7}}}, "species": [{"species": "Ru(EtCp)Me(CO)2", "name": "dicarbonyl(ethylcyclopentadienyl)(methyl)ruthenium", "formula": "C10H12O2Ru", "spin": "singlet", "spins_tried": ["singlet", "triplet", "quintet"], "starts_relaxed": {"by the learned potential": 46, "by DFT, until clearly higher": 9}, "in_PBE0-D3(BJ)": {"bonds_to_the_centre": [{"ligand": "EtCp", "count": 1, "binds": "by 5 of its 5 possible donor atoms", "distances_Å": {"Ru–C": [2.248, 2.251, 2.262, 2.274, 2.3]}, "sum_of_those_bonds'_orders": 1.11, "ligand's_intrinsic_charge_e": -0.27}, {"ligand": "Me", "count": 1, "distances_Å": {"Ru–C": 2.134}, "bond_order": 0.7, "relaxed_force_constant_N_per_m": 194, "ligand's_intrinsic_charge_e": -0.24}, {"ligand": "CO", "count": 2, "distances_Å": {"Ru–C": 1.854}, "bond_order": 1.08, "relaxed_force_constant_N_per_m": 346, "ligand's_intrinsic_charge_e": -0.07}], "angles_degrees": {"C–Ru–C": [86, 87, 90], "C–Ru–EtCp": [120, 130]}, "centre's_charge_e": {"intrinsic": 0.65, "Bader": 0.78}, "dipole_moment_D": 3.74, "highest_filled_level_eV": -6.58, "orbital_gap_eV": 5.96, "zero_point_energy_kJ_per_mol": 513.9, "entropy_at_298_K_J_per_mol_K": 490, "strongest_harmonic_infrared_bands_[cm⁻¹,km/mol]": [[596, 44], [2064, 961], [2118, 845], [3045, 58], [3139, 50]], "atoms_Å": "Ru 0.000 0.000 0.000; C -1.284 -1.073 1.539; C -0.136 -1.873 1.328; C 0.861 -2.296 2.355; C 0.741 -1.565 3.679; C -0.129 -2.246 -0.048; C -1.301 -1.710 -0.661; C -2.014 -0.981 0.313; H -1.576 -0.631 2.478; H 0.737 -3.372 2.517; H 1.868 -2.169 1.949; H -0.224 -1.756 4.154; H 0.841 -0.487 3.545; H 1.519 -1.891 4.370; H 0.606 -2.874 -0.525; H -1.587 -1.836 -1.694; H -2.946 -0.458 0.166; C 2.007 0.267 0.676; H 2.014 0.307 1.766; H 2.489 1.169 0.303; H 2.592 -0.592 0.345; C -0.293 1.771 0.466; O -0.483 2.857 0.770; C 0.622 0.540 -1.655; O 1.008 0.861 -2.684"}}, {"species": "Ru(EtCp)(CO)2", "name": "dicarbonyl(ethylcyclopentadienyl)ruthenium", "formula": "C9H9O2Ru", "spin": "doublet", "⟨S²⟩_in_ωB97M-V": 0.754, "spins_tried": ["doublet", "quartet"], "starts_relaxed": {"by the learned potential": 38, "by DFT, until clearly higher": 4}, "in_PBE0-D3(BJ)": {"bonds_to_the_centre": [{"ligand": "EtCp", "count": 1, "binds": "by 5 of its 5 possible donor atoms", "distances_Å": {"Ru–C": [2.244, 2.247, 2.248, 2.259, 2.279]}, "sum_of_those_bonds'_orders": 1.27, "ligand's_intrinsic_charge_e": -0.29}, {"ligand": "CO", "count": 2, "distances_Å": {"Ru–C": 1.869}, "bond_order": 1.11, "relaxed_force_constant_N_per_m": 323, "ligand's_intrinsic_charge_e": -0.11}], "angles_degrees": {"C–Ru–C": [91], "C–Ru–EtCp": [130]}, "centre's_charge_e": {"intrinsic": 0.52, "Bader": 0.66}, "centre's_intrinsic_spin_population": 0.69, "dipole_moment_D": 3.48, "highest_filled_level_eV": -5.57, "orbital_gap_eV": 2.94, "zero_point_energy_kJ_per_mol": 414.5, "entropy_at_298_K_J_per_mol_K": 465, "strongest_harmonic_infrared_bands_[cm⁻¹,km/mol]": [[533, 49], [563, 36], [2048, 1064], [2106, 906], [3133, 44]], "atoms_Å": "Ru 0.000 0.000 0.000; C 0.768 -1.497 -1.485; C -0.499 -1.052 -1.935; C -1.713 -1.883 -2.195; C -1.839 -3.111 -1.311; C -0.384 0.356 -2.185; C 0.952 0.754 -1.929; C 1.662 -0.378 -1.466; H 1.022 -2.508 -1.211; H -1.691 -2.190 -3.247; H -2.599 -1.251 -2.085; H -2.752 -3.661 -1.545; H -1.000 -3.793 -1.451; H -1.869 -2.828 -0.257; H -1.175 0.988 -2.558; H 1.345 1.754 -2.022; H 2.703 -0.405 -1.186; C 0.729 -0.617 1.607; O 1.180 -1.061 2.562; C -1.698 0.075 0.771; O -2.763 0.056 1.195"}}, {"species": "Me", "name": "methyl radical", "formula": "CH3", "smiles": "[CH3]", "spin": "doublet", "⟨S²⟩_in_ωB97M-V": 0.753}], "run_times": ["search over shapes, conformers and spins, with the learned potential OrbMol-v2, 3 runs (4 to 25 atoms): 14 to 262 s each on 4 vCPUs (AMD EPYC).", "PBE0-D3(BJ) relaxations and vibrations, in our DFT code (25 atoms): 802 s on 16 vCPUs (AMD EPYC).", "single points in four functionals, with PBE0's charges and bond orders, in our DFT code (25 atoms): 155 s on 16 vCPUs (AMD EPYC).", "PBE0-D3(BJ) relaxations and vibrations, in our DFT code (21 atoms): 2,625 s on 8 vCPUs (Intel Xeon).", "single points in four functionals, with PBE0's charges and bond orders, in our DFT code (21 atoms): 284 s on 8 vCPUs (AMD EPYC).", "PBE0-D3(BJ) relaxations and vibrations, in our DFT code (4 atoms): 14 s on 4 vCPUs (Intel Xeon).", "single points in four functionals, with PBE0's charges and bond orders, in our DFT code (4 atoms): 15 s on 4 vCPUs (AMD EPYC).", "PBE0 single points without and with spin–orbit coupling, in our DFT code, 2 runs (21 to 25 atoms): 26 to 225 s each on 8 vCPUs (AMD EPYC, Intel Xeon).", "CCSD(T) in a triple-zeta basis, and MP2 in a quadruple-zeta one, in our DFT code, 2 runs (21 to 25 atoms): 53 to 159 s each on one H200.", "PBE0 single points without and with spin–orbit coupling, in our DFT code (4 atoms): 3 s on 4 vCPUs (AMD EPYC).", "CCSD(T) in a triple-zeta basis, and MP2 in a quadruple-zeta one, in our DFT code (4 atoms): 4 s on 4 vCPUs (AMD EPYC).", "PBE0-D3(BJ) single points of the two unrelaxed fragments, in our DFT code (21 atoms): 15 s on 8 vCPUs (AMD EPYC)."]}